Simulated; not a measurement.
{"formula": "CaMnGe", "space_group": "P4/nmm", "property": "lattice thermal conductivity", "of": {"temperature_K": 600}, "method": {"name": "the phonons' Boltzmann equation with three-phonon, four-phonon and isotope scattering but none by spins, and wave-like tunnelling between branches, on forces from r²SCAN", "program": "The DFT code, phono3py 4.13 and FourPhonon 1.3, with our own scripts for the force constants", "known_error": "In our test of r²SCAN near 300 K on 44 crystals that are bonded in three dimensions, it lay typically 13% above single crystals' measured values and 50% above polycrystals', and one in ten was off by a factor of 2. None of those was a metal or a magnet, or held hydrogen."}, "notes": ["The conductivity is a mean over directions, for the perfect lattice as it is at 0 K, whether or not that survives to this temperature.", "The force constants were fitted to the forces in 54 randomly displaced supercells, without the long-range forces of Born charges, for which the crystal's gap in r²SCAN is too narrow.", "The forces are those of the antiferromagnetic state that was calculated, at 0 K. Heat that the spins carry is left out, and so is their scattering of phonons. That scattering would lower the lattice's part, above all where the spins are disordered. In our test at 300 K, MnF₂, MnO and MnTe, and NiO and Fe₂O₃ with a U, came out at 0.7 to 1.4 times their measured conductivities, but Cr₂O₃ at 3.4 times.", "The strongest bonds set the cubic forces' share, which says little of a loosely held atom.", "The carriers' medians are weighted by the heat that each mode carries, and that of the free path needn't be the product of the other two. These medians follow whichever modes still carry the heat, so more scattering can raise them.", "Branches are counted from the lowest at each wavevector.", "The phonons' mesh has 2,025 wavevectors, and a listed mode's share of the heat is that of all its equivalent wavevectors together. The modes nearest Γ also stand for the longer waves that the mesh misses, so their shares, and those of the lowest frequencies, depend on the mesh. The four-phonon rates are sampled at random, so the lifetime and share of a mode that is scattered mostly that way can be far off.", "Tunnelling between branches is in the conductivity, and is left out of the shares of the heat and of the medians.", "The grains' walls are taken to scatter every phonon. The values by axis within one grain have the bulk crystal's tunnelling.", "The heat capacity and the diffusivity too are the vibrations' alone.", "Wavevectors q are in the reciprocal axes of the conventional cell.", "The remaining notes are on the crystal's structure and ground state.", "r²SCAN can choose the wrong magnetic order, or give one to a crystal that really has none."], "caution": "The crystal's structure or ground state is in some doubt; see the notes after the results.", "structure": {"origin_choice": 2, "cell": {"a": 4.24, "c": 7.129}, "sites": [["Ca", "2c", 0.25, 0.25, 0.3333], ["Mn", "2a", 0.75, 0.25, 0], ["Ge", "2c", 0.25, 0.25, 0.782]], "relaxed_in": "r²SCAN", "starting_structure": "a measured one from the Crystallography Open Database"}, "values": {"conductivity_W_per_m_K": 3.2, "conductivity_by_axis_W_per_m_K": {"a": 3.7, "b": 3.7, "c": 2.2}, "isotopically_pure_conductivity_W_per_m_K": 3.3, "conductivity_in_100_nm_grains_W_per_m_K": 2.6, "conductivity_by_axis_within_one_100_nm_grain_W_per_m_K": {"a": 3.0, "b": 3.0, "c": 1.7}, "frequency_below_which_heat_is_carried_in_100_nm_grains_cm-1": {"50%": 86, "90%": 177}, "percent_of_heat_by_the_lowest_three_branches_in_100_nm_grains": 66, "lattice_thermal_diffusivity_mm2_per_s": 1.7, "isochoric_heat_capacity_MJ_per_m3_K": 1.91, "heat_carriers": {"median_free_path_nm": 11, "median_speed_km_per_s": 2.5, "median_lifetime_ps": 4.7, "percent_of_heat_capacity_that_carries_half_the_heat": 2.7}, "frequency_below_which_heat_is_carried_cm-1": {"50%": 76, "90%": 170}, "percent_of_heat_by_frequency_cm-1": {"0 to 20": 6, "20 to 40": 19, "40 to 60": 13, "60 to 80": 14, "80 to 100": 15, "100 to 120": 7, "120 to 140": 5, "140 to 160": 8, "160 to 180": 6, "180 to 200": 5, "over 200": 2}, "percent_of_heat_by_branch": {"1": 22, "2": 24, "3": 27, "4": 2, "5": 4, "6": 3, "7 to 18": 18}, "modes_that_carry_the_most_heat": [{"branch": 3, "at": "q = (1/15, 0, 0)", "equivalent_wavevectors": 4, "frequency_cm-1": 28, "speed_km_per_s": 5.3, "lifetime_ps": 29, "percent_of_heat": 3.1}, {"branch": 2, "at": "q = (1/15, 0, 0)", "equivalent_wavevectors": 4, "frequency_cm-1": 17, "speed_km_per_s": 3.2, "lifetime_ps": 67, "percent_of_heat": 2.7}, {"branch": 3, "at": "q = (1/15, 0, 1/9)", "equivalent_wavevectors": 8, "frequency_cm-1": 38, "speed_km_per_s": 5.0, "lifetime_ps": 14, "percent_of_heat": 2.3}, {"branch": 1, "at": "q = (1/15, 0, 1/9)", "equivalent_wavevectors": 8, "frequency_cm-1": 20, "speed_km_per_s": 2.7, "lifetime_ps": 31, "percent_of_heat": 1.5}, {"branch": 3, "at": "q = (0, 0, 1/9)", "equivalent_wavevectors": 2, "frequency_cm-1": 24, "speed_km_per_s": 4.5, "lifetime_ps": 33, "percent_of_heat": 1.3}, {"branch": 2, "at": "q = (0, 0, 1/9)", "equivalent_wavevectors": 2, "frequency_cm-1": 17, "speed_km_per_s": 3.1, "lifetime_ps": 68, "percent_of_heat": 1.3}, {"branch": 1, "at": "q = (0, 0, 1/9)", "equivalent_wavevectors": 2, "frequency_cm-1": 17, "speed_km_per_s": 3.1, "lifetime_ps": 68, "percent_of_heat": 1.3}, {"branch": 3, "at": "q = (1/15, 1/15, 1/9)", "equivalent_wavevectors": 8, "frequency_cm-1": 46, "speed_km_per_s": 4.7, "lifetime_ps": 9.7, "percent_of_heat": 1.2}], "heat_capacity_weighted_anharmonic_linewidth_percent_of_frequency": 1.4, "cubic_forces_at_classical_thermal_displacements_percent_of_harmonic": 25, "four_phonon_percent_of_heat_carrying_phonons_scattering": 16, "tunnelling_percent_of_conductivity": 4}, "ground_state": {"method": "r²SCAN", "program": "dft", "energy_above_hull_meV_per_atom": 0, "magnetic_order": "antiferromagnetic"}, "notes_on_the_results": {"notes": ["The conductivity would be 26% higher without four-phonon scattering, and unchanged in the relaxation-time approximation.", "Our own correction for the longest sound waves, which phono3py's mesh samples poorly, gives 8% of the conductivity.", "Tunnelling isn't calculated again for the mean values without four-phonon scattering, with one isotope of each element and in grains, but is held at 0.14 W/(m K).", "By the fitted force constants, the lowest optical mode at Γ is 112 cm⁻¹, moving the atoms mostly perpendicular to c, with 69% of its kinetic energy on Ge and 23% on Mn; and the lowest mode of the waves that double the cell, at Z, is 54 cm⁻¹, moving the atoms mostly perpendicular to c, with 48% of its kinetic energy on Ge, 39% on Mn and 13% on Ca.", "A separate calculation of its harmonic spectrum, by frozen waves, found no imaginary mode at its own wavevectors.", "The remaining notes are on the crystal's structure and ground state.", "Calculated moments can open a gap as narrow as this crystal's in one that is really a metal, as r²SCAN's do in TaSe₂, though a real gap may also be wider."]}, "run_times": {"this_property": ["Drawing of randomly displaced supercells: 1 s on 4 vCPUs (AMD EPYC).", "r²SCAN single point, 58 runs (spin-polarised): from 37 s (36 atoms, 24 k-points) to 4.3 min (60 atoms, 48 k-points) on 16 vCPUs, summing to 1.7 h.", "phono3py and FourPhonon, phonon Boltzmann transport with three-phonon scattering and randomly sampled four-phonon processes, after a fit of force constants to given forces (6 atoms, 2,025 three-phonon q-points): 4.6 min on 16 vCPUs (Intel Xeon).", "Together these used 29 vCPU-hours."]}}